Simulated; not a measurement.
{"step": "SiCl2OCH(CH3)2* → CH3CH(CH3)O* + SiCl2*", "face": "C49-TiSi₂(021)", "about": "Part of a network of reactions for the thermal atomic layer deposition of TiSi2 on itself. The slab was cut from the crystal at rev-vdW-DF2's lattice (a = 3.537, b = 13.585, c = 3.572 Å), and is 8.6 Å thick, with its lowest 56% of atoms held and Si outermost. In rev-vdW-DF2 it had the lowest surface energy, by only 0.1%, of 34 endings of 9 low-index faces that aren't polar, each in its smallest cell, at chemical potentials midway between those of the film's equilibria with its two neighbouring solids. In rev-vdW-DF2's tests of this slab with Cl, CO and an adatom, a finer k-mesh than the energies' moved an energy of adsorption by up to 0.010 eV (0.7%), a wider cell (where the site was the same) by 0.01 eV (0.8%), and more held layers by 0.04 eV (3.3%), where the percentages are of those energies' mean size. By rev-vdW-DF2's static energies this ending would take up more Si even at the film's Si-poor limit, so a lone fragment here binds to a face that would probably be partly covered. The solid TiSi2 of a cycle's reactions is the usual form, against which this one's static energy is -0.015 eV an atom in rev-vdW-DF2. The film is taken to be this form of the crystal, though it may grow in another, or be amorphous.", "method": "Plane-wave PAW DFT in our DFT code. rev-vdW-DF2 made the structures and vibrations, from starts that learned potentials proposed, and r²SCAN+rVV10, optB88-vdW and RPBE are single points on those structures. optB88-vdW is close kin to rev-vdW-DF2, so their agreement shows little, and RPBE has no dispersion, so it binds large fragments too weakly. A star marks what is adsorbed. Each fragment is alone in its cell on a clean face, where a film that grows is crowded and rough. Energies are electronic, with no zero-point energy unless they say so. The slab is Ti30Si60, with its lowest 50 atoms held, in a cell of 1.36 nm² by 27.5 Å, with a dipole correction. Its k-mesh is 2×2 shifted for structures and 3×3 for energies, which are extrapolated from a Gaussian smearing of 0.2 eV. Each energy had a search for lower electronic states. rev-vdW-DF2's also tested for a magnet, and the other methods have spin only where it found one. Wavenumbers are with the slab held still, so by the reduced mass the stretch of a bond to one of its atoms is too low, by up to about half where that atom is much the lighter. Reactants and products are each at their lowest found, and apart, from runs that aren't among those timed here. Atoms count as bonded within 1.22 times the sum of their covalent radii plus 0.1 Å, and hollows of different stacking aren't told apart.", "search": "The learned potential PET-MAD began 18 scans and 40 guesses with the bonds half made, and refined the lowest, which it also tried at 24 other places. Another learned potential climbed from 32 copies of the lowest tops. DFT tried 4 of the lowest paths, and a lower one may exist. Moves between sites and conformers are taken to be faster than the step. One calculator jumped between all these structures, which is the likely cause of any warning on its trajectory's energy.", "known_errors": ["Against 15 barriers of small molecules on Ru, Rh, Ir and NiAl, derived from measurements (three are those of functionals that match molecular beams, one of them RPBE), the mean absolute error was 0.41 eV (46% of the mean size) in rev-vdW-DF2, 0.50 (55%) in r²SCAN+rVV10, 0.35 (39%) in optB88-vdW and 0.16 (18%) in RPBE. On average rev-vdW-DF2 put the 7 from the gas 0.56 eV (77%) too low, the 5 splittings on the surface 0.29 eV (31%) too low and the 3 recombinations 0.28 eV (22%) too high. In rev-vdW-DF2, 29 differences between them of over 0.2 eV (0.87 on average) were 58% off, and 86% had the right sign. So rev-vdW-DF2 missed our pass mark (0.2 eV and 25%, with differences under 50% off and 85% right in sign). RPBE met it. Trends between faces are barely tested. No measured case had a halogen, a precursor or a large ligand, or was on Mo or a silicide.", "A random 162 steps were searched again on PET-MAD alone, about three times as hard and from another seed. In rev-vdW-DF2 its top was over 0.1 eV lower (about 14% of a typical barrier) in 24, and that much higher in 11. Only 10 of the lower ones were converged saddles that lead to the products, and those were at most 0.5 eV lower.", "As a test of the program alone, VASP made r²SCAN+rVV10 single points on the same structures for 1099 steps of smaller fragments without spin. Its barriers differed from our DFT code's by a mean 0.004 eV (0.6% of their mean size), and by at most 0.03."], "outcome": "The top is a saddle that was converged on DFT's forces, with a negative curvature along its mode. DFT relaxations from its two sides gave the structures before and after it. Those could stop at 0.05 eV/Å, so either may be a shelf and no true minimum.", "top_above_the_reactants_eV": {"rev-vdW-DF2": 0.52, "r²SCAN+rVV10": 0.69, "optB88-vdW": 0.59, "RPBE": 0.42, "range": "0.27 eV, 49% of their mean size (0.17 eV without RPBE)"}, "reaction_energy_eV": {"rev-vdW-DF2": -0.39, "r²SCAN+rVV10": -0.45, "optB88-vdW": -0.3, "RPBE": -0.37, "range": "0.15 eV, 40% of their mean size (0.15 eV without RPBE)", "signs": "agree"}, "rates": {"about": "By transition-state theory, at kT/h over the highest in free energy of the top and the two sides, with no tunnelling, diffusion or count of equivalent paths. Where two fragments meet, a constant is per site, and is to be multiplied by both coverages. The adsorbate's atoms vibrate harmonically on a rigid slab, with imaginary modes and those under 50 cm⁻¹ raised to that, which understates the entropy of what is loosely bound.", "°C": [200, 300, 400], "forward": {"rev-vdW-DF2_zero_point_change_to_the_top_eV": -0.05, "rev-vdW-DF2_prefactor_over_the_top_at_300_°C_per_s": "1.7e+13", "log10_rate_constant_per_s": {"rev-vdW-DF2": [8.2, 9.2, 9.8], "r²SCAN+rVV10": [6.3, 7.6, 8.5], "optB88-vdW": [7.5, 8.5, 9.3], "RPBE": [9.2, 10.0, 10.5], "range": [2.9, 2.4, 2.0], "range_without_RPBE": [1.9, 1.6, 1.3]}}, "backward": {"rev-vdW-DF2_zero_point_change_to_the_top_eV": -0.02, "rev-vdW-DF2_prefactor_over_the_top_at_300_°C_per_s": "7.0e+12", "log10_rate_constant_per_s": {"rev-vdW-DF2": [3.3, 5.0, 6.2], "r²SCAN+rVV10": [0.9, 3.0, 4.5], "optB88-vdW": [3.5, 5.2, 6.3], "RPBE": [4.5, 6.0, 7.1], "range": [3.6, 3.0, 2.6], "range_without_RPBE": [2.6, 2.2, 1.8]}}}, "in_rev-vdW-DF2": {"apart": {"SiCl2OCH(CH3)2*": "Si to 1 Si", "CH3CH(CH3)O*": "O to 1 Si and 1 Ti", "SiCl2*": "Si to 2 Si"}, "along_the_path": {"before": {"eV_against_the_top_on_the_structures_mesh": -0.17, "parting_O11–Si12_Å": 1.83, "bonded": "O to 1 Si; Si to 1 Si and 1 Ti"}, "top": {"eV_against_the_top_on_the_structures_mesh": 0.0, "parting_O11–Si12_Å": 2.36, "bonded": "O to 1 Si; Si to 2 Si and 1 Ti"}, "after": {"eV_against_the_top_on_the_structures_mesh": -0.16, "parting_O11–Si12_Å": 3.31, "bonded": "O to 1 Si; Si to 1 Si and 1 Ti"}}, "at_the_top": {"bonds_to_the_slab_Å": {"O11–Si(s)": [1.71], "Si12–Ti(s)": [2.52], "Si12–Si(s)": [2.78, 2.78]}, "own_bonds_Å": {"C1–C5": 1.52, "C5–C7": 1.52, "C5–O11": 1.46, "Si12–Cl13": 2.09, "Si12–Cl14": 2.09}, "bader_charge_e": -0.92, "bader_charges_e": {"C1": 0.03, "C5": 0.44, "C7": 0.03, "O11": -1.34, "Si12": 1.35, "Cl13": -0.74, "Cl14": -0.73}, "work_function_eV": {"clean": 4.95, "with_it": 4.76}, "d_band_centre_of_the_bonded_atoms_when_clean_eV": 1.01, "largest_move_of_a_slab_atom_Å": 0.12, "wavenumbers_cm-1": "105i 29 45 49 52 73 102 114 130 131 188 227 231 251 305 401 409 479 488 601 825 900 905 918 1081 1126 1158 1311 1318 1352 1368 1425 1429 1440 1451 2877 2940 2946 3009 3017 3021 3024", "structure_Å": "C1 0.00 0.00 3.82; H2 -0.99 0.17 3.37; H3 0.19 0.80 4.55; H4 -0.02 -0.96 4.36; C5 1.09 -0.01 2.76; H6 1.08 0.95 2.21; C7 2.48 -0.27 3.31; H8 2.51 -1.24 3.83; H9 2.76 0.52 4.03; H10 3.22 -0.27 2.50; O11 0.78 -1.05 1.78; Si12 0.21 -3.31 1.38; Cl13 -1.56 -3.04 2.46; Cl14 1.43 -4.12 2.87; Si(s) 0.63 -0.88 0.09; Ti(s) 0.81 -3.23 -1.06; Si(s) -0.87 -5.23 -0.32"}}, "run_times": ["a search for a fragment's poses with the learned potential PET-MAD (104 atoms): 949 s on 16 vCPUs (AMD EPYC).", "a search for a step's saddles with the learned potential PET-MAD (104 atoms): 686 s on 16 vCPUs (AMD EPYC).", "rev-vdW-DF2 search for a saddle and its ends in our DFT code, with the learned potential PET-MAD choosing the steps, 2 runs (104 atoms): 311 to 698 s each on 16 vCPUs (AMD EPYC, Intel Xeon).", "rev-vdW-DF2 relaxation of a slab in our DFT code (90 atoms): 52 s on 16 vCPUs (Intel Xeon).", "rev-vdW-DF2 single point on a slab in our DFT code, with a search for lower electronic states, 3 runs (90 to 104 atoms): 22 to 929 s each on 16 vCPUs (AMD EPYC, Intel Xeon).", "r²SCAN+rVV10 single point on a slab in our DFT code, with a search for lower electronic states, 2 runs (90 to 104 atoms): 124 to 362 s each on 16 vCPUs (AMD EPYC, Intel Xeon).", "optB88-vdW single point on a slab in our DFT code, with a search for lower electronic states, 2 runs (90 to 104 atoms): 56 to 68 s each on 16 vCPUs (AMD EPYC, Intel Xeon).", "RPBE single point on a slab in our DFT code, with a search for lower electronic states, 2 runs (90 to 104 atoms): 38 to 55 s each on 16 vCPUs (AMD EPYC).", "searches for saddles and their ends with a learned potential, and not DFT (104 atoms): 21 s on one shared H100.", "rev-vdW-DF2 force constants of an adsorbate by finite differences in our DFT code, 3 runs (104 atoms): 477 to 655 s each on 16 vCPUs (AMD EPYC, Intel Xeon)."]}